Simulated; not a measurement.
{"formula": "Be2TeS", "space_group": "I-42d", "property": "Seebeck coefficient against doping and temperature", "of": {"carriers": "electrons"}, "method": {"name": "Boltzmann equation at a constant relaxation time, on r²SCAN's bands with spin–orbit coupling", "program": "The DFT code and BoltzTraP2 26.3.1", "known_error": "In our only tests with gaps over 1 eV in r²SCAN, on three oxides and TiCoSb, whose gaps reach 2.2 eV, it fell short of all 14 measured coefficients, typically by a third."}, "notes": ["BoltzTraP2 interpolated the bands from 188 k-points that symmetry leaves distinct, and misses further points near the edges by about 1 meV.", "Each mass is that of one parabolic band with as many electrons and the same conductivity or Seebeck coefficient.", "The values without an axis are for grains of all orientations side by side.", "While one sign of carrier conducts, the coefficient depends on how the relaxation time changes with energy, and not on its length. The second set of values has scattering in proportion to the density of states, which in doped crystals missed measurements by more, nearly always falling short, and sometimes had the wrong sign.", "The highest power factor is sought among the dopings of 10¹⁷ to 10²¹ per cm³ that give the coefficient the carriers' own sign, and leave the Fermi level within 0.5 eV of the gap.", "Doping only moves the Fermi level in the static crystal's bands, which is crude at 10²¹ per cm³. Phonon drag and polarons are left out, and whether the crystal can be so doped or so heated isn't calculated.", "The remaining notes are on the crystal's structure and ground state.", "The gap in r²SCAN is typically 20 to 30% too narrow, by our tests.", "With spin–orbit coupling a gap in r²SCAN is usually too narrow, so it needn't be nearer the real one than the gap without."], "values": {"net_doping_per_cm3": [1e+18, 1e+19, 1e+20, 1e+21], "seebeck_coefficient_microvolt_per_K": {"300 K": [-453, -264, -106, -27], "600 K": [-557, -361, -178, -53], "900 K": [-614, -417, -226, -79]}, "seebeck_coefficient_with_scattering_by_density_of_states_microvolt_per_K": {"300 K": [-356, -180, -69, -8], "600 K": [-482, -289, -125, -22], "900 K": [-546, -350, -168, -39]}, "seebeck_coefficient_by_axis_microvolt_per_K": {"a": {"300 K": [-443, -255, -103, -29], "600 K": [-552, -356, -175, -57], "900 K": [-612, -415, -226, -83]}, "c": {"300 K": [-488, -292, -114, -20], "600 K": [-572, -374, -183, -44], "900 K": [-619, -421, -227, -68]}}, "conductivity_over_relaxation_time_1e18_per_ohm_m_s": {"300 K": [0.077, 0.76, 7.4, 59], "600 K": [0.073, 0.73, 7.1, 58], "900 K": [0.07, 0.7, 6.8, 57]}, "conductivity_over_relaxation_time_by_axis_1e18_per_ohm_m_s": {"a": {"300 K": [0.089, 0.87, 7.9, 64], "600 K": [0.08, 0.8, 7.6, 63], "900 K": [0.075, 0.75, 7.3, 62]}, "c": {"300 K": [0.051, 0.54, 6.3, 51], "600 K": [0.059, 0.6, 6.2, 49], "900 K": [0.059, 0.59, 5.9, 47]}}, "fermi_level_above_the_conduction_band_bottom_eV": {"300 K": [-0.06, 0.01, 0.11, 0.4], "600 K": [-0.19, -0.07, 0.08, 0.39], "900 K": [-0.34, -0.16, 0.04, 0.38]}, "conductivity_mass_in_electron_masses": {"300 K": [0.37, 0.37, 0.38, 0.47], "600 K": [0.38, 0.39, 0.39, 0.48], "900 K": [0.4, 0.4, 0.41, 0.49]}, "seebeck_mass_in_electron_masses": {"300 K": [0.73, 0.76, 0.84, 0.88], "600 K": [0.82, 0.82, 0.85, 0.9], "900 K": [0.85, 0.85, 0.86, 0.92]}, "highest_power_factor_over_relaxation_time_1e10_W_per_m_K2_s": {"300 K": 8.5, "600 K": 24, "900 K": 42}, "doping_at_that_power_factor_per_cm3": {"300 K": 7e+19, "600 K": 2e+20, "900 K": 3e+20}, "seebeck_coefficient_at_that_power_factor_microvolt_per_K": {"300 K": -124, "600 K": -133, "900 K": -140}, "gap_of_these_bands_eV": 2.5}, "structure": {"cell": {"a": 5.266, "c": 10.492}, "sites": [["Be", "8d", 0.2965, 0.25, 0.125], ["Te", "4a", 0, 0, 0], ["S", "4b", 0, 0, 0.5]], "relaxed_in": "r²SCAN", "starting_structure": "a calculated one from the Alexandria database"}, "ground_state": {"method": "r²SCAN", "program": "dft", "energy_above_hull_meV_per_atom": 72, "magnetic_order": "none"}, "notes_on_the_results": {"notes": ["The bands have a gap of 2.50 eV, against a gap of 2.62 eV without spin–orbit coupling.", "Within 0.3 eV of their bottom, the conduction bands have minima at Γ (one valley) and at the zone-boundary point k = (0, 0, 1) (one valley, shared by 2 bands, 0.03 eV higher). Here k is in the reciprocal axes of the conventional cell. Valleys with a barrier of under 15 meV between them count as one."]}, "run_times": {"this_property": ["r²SCAN+SOC single point with band energies, 3 runs (8 atoms, 75 k-points): from 8 s (bands at 30 k-points) to 14 s (bands at 91 k-points) on 16 vCPUs (AMD EPYC), summing to 35 s.", "r²SCAN+SOC single point with band energies (8 atoms, 75 k-points, bands at 3 k-points): 10 s on 4 vCPUs (AMD EPYC).", "BoltzTraP2, band interpolation and Boltzmann transport (8 atoms, 14 bands, 188 irreducible k-points): 15 s on 4 vCPUs (AMD EPYC).", "BoltzTraP2, band interpolation and search for valleys (8 atoms, 14 bands, 188 irreducible k-points): 14 s on 4 vCPUs (AMD EPYC).", "Together these used 12 vCPU-minutes."]}}